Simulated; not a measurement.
{"formula": "Nd3AgSiS7", "space_group": "P6_3", "property": "orbital make-up of the electronic states", "method": {"name": "r²SCAN, with Löwdin's projections of the states", "program": "our DFT code", "known_error": "In our tests on 61 crystals, our DFT code and VASP agreed within 0.05 eV on a centre and 1 point on a share nine times in ten, but another choice of orbitals often changes a share by 10 to 60% of itself, and typically moves a centre by 0.1 eV, or by 0.3 for an early metal's d and 0.7 for a metal's p."}, "notes": ["Our DFT code projects the states on free atoms' orbitals, made orthogonal by Löwdin's method, and our own script averages over energy, so counts and shares are approximate.", "A shell's centre is the mean energy of the middle 80% of its filled states, over all its element's atoms, and its marks are the means around their 10% and 90% points. Its count includes its share of the bonds, so a formally empty shell has one too.", "Energies are from the valence-band top, and states are counted down to −12 eV, or −17 for Nd 5d, Si 3p and S 3p. A shell may have gaps between its marks, so its centre is a mean and needn't be a level. Weight in a distant band can pull a mark far out, and the centre too.", "The shares of the highest filled and the lowest empty state are means over any states that are degenerate with them. Those within 0.3 eV can differ, since a flatter band nearby can outweigh that state.", "The rest of the states lies in shells that aren't named, such as most elements' outer s, or in no orbital, as between the atoms. Most metals' empty p shells aren't projected on, so their neighbours' counts and shares take in part of that weight.", "The d shell of Nd is wide enough to take in part of the neighbours' states, so its weight in the filled states can be too high.", "The remaining notes are on the crystal's structure and ground state.", "Nd is calculated as trivalent, with its 4f electrons held in the core, so their moment and levels are left out. Its PAW file is pslibrary's, regenerated with an added f projector that was set by agreement with VASP.", "r²SCAN puts Cu's and Ag's filled d levels too high, so such a compound's gap is typically 0.6 to 1.1 eV too narrow, and can close."], "structure": {"cell": {"a": 10.33, "c": 5.756}, "sites": [["Ag", "2a", 0, 0, 0], ["Nd", "6c", 0.1228, 0.3598, 0.4626], ["Si", "2b", "1/3", "2/3", 0.8732], ["S", "2b", "1/3", "2/3", 0.2383], ["S", "6c", 0.09, 0.2673, 0.9762], ["S", "6c", 0.1163, 0.5915, 0.7289]], "relaxed_in": "r²SCAN", "starting_structure": "a calculated one from the Materials Project"}, "values": {"filled_shells": {"Ag 4d": {"electrons_per_atom": 9.8, "centre_eV": -3.77, "lower_mark_eV": -4.7, "upper_mark_eV": -1.4}, "Nd 5d": {"electrons_per_atom": 1.8, "centre_eV": null, "lower_mark_eV": null, "upper_mark_eV": -0.9}, "Si 3p": {"electrons_per_atom": 2.2, "centre_eV": null, "lower_mark_eV": null, "upper_mark_eV": -3.0}, "S 3p": {"electrons_per_atom": 4.7, "centre_eV": -2.3, "lower_mark_eV": -4.6, "upper_mark_eV": -0.6}}, "shares_within_0.3_eV_of_the_valence_band_top_percent": {"S 3p": 80, "Ag 4d": 11, "Nd 5d": 6, "the rest": 3}, "shares_within_0.3_eV_of_the_conduction_band_bottom_percent": {"Nd 5d": 82, "S 3p": 6, "Si 3p": 2, "the rest": 10}, "shares_of_the_highest_filled_state_percent": {"S 3p": 82, "Ag 4d": 10, "Nd 5d": 4, "the rest": 3}, "shares_of_the_lowest_empty_state_percent": {"Nd 5d": 83, "S 3p": 4, "Si 3p": 3, "the rest": 10}}, "ground_state": {"method": "r²SCAN", "program": "our DFT code", "energy_above_hull_meV_per_atom": 0, "magnetic_order_without_4f_moments": "none"}, "notes_on_the_results": {"notes": ["Part of Nd 5d lies far down, among the s bands, which pull its lower mark down to −10.8 eV, and can pull its centre too, which comes out at −3.19 eV, so neither is given as a value.", "Part of Si 3p lies far down, among the s bands, which pull its lower mark down to −12.5 eV, and can pull its centre too, which comes out at −6.95 eV, so neither is given as a value."]}, "run_times": {"this_property": ["Our DFT code, r²SCAN single point with density of states (24 atoms, 45 k-points, 490-point k-mesh for the density of states): 73 s on 16 vCPUs (AMD EPYC)."]}}